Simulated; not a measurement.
{"formula": "YFe8Al4", "space_group": "I4/mmm", "property": "relaxed structure and formation energy", "method": {"name": "r²SCAN", "program": "dft", "known_error": "On magnetic metals in our tests, it missed measured formation enthalpies by 0.08 eV per atom and volumes by 2% on average. Its competing phases and elements may have used any of our builds. Put on one zero, their energies agreed within 0.13 meV per atom in nine of ten, but about one magnetic run in fifty ended in another state."}, "notes": ["A learned potential took the relaxation's first steps, and DFT finished it. No distortion of lower symmetry was looked for, except any that an order of spins or orbitals brings, so the crystal may be unstable against one.", "The hull is built from a list of measured and predicted phases of these elements, in the same method. Most of those were relaxed by a learned potential and then loosely by DFT, which in a few left the potential's cell as it was.", "In our tests the cohesive energies of 22 transition metals missed by 0.4 eV per atom on average, and a compound carries its elements' errors in proportion.", "The states at the Fermi level are averaged over about 0.1 eV.", "A label such as Fe1 counts that element's sites, in the structure's order.", "The formation energy is relative to hcp Y (ferromagnetic in r²SCAN, unlike the real metal; the moments lower that metal by about 40 meV per Y atom), ferromagnetic bcc Fe and fcc Al.", "Our list of phases has no other structure of this formula, so none was compared.", "The relaxed crystal is itself among the listed phases, one from the Materials Project.", "r²SCAN puts the magnetic metals Cr, Fe and Co too low in energy beside many of their compounds, so one that has been made can seem unstable, most of all where that element is among its competing phases. In our tests, the formation energies of CoSb, Co₂P, Zr₂Co, HfCo₂, FeGe, FeSi and Cr₃Si lay about 0.1 to 0.2 eV per atom above measured ones, but those of Pt's alloys with Cr or Fe (CrPt₃, FePt, FePt₃ and Fe₃Pt) lay about as far below.", "r²SCAN can give a metal moments that are too large, or that the real one lacks, and can choose the wrong order."], "structure": {"cell": {"a": 8.56, "c": 4.972}, "sites": [["Y", "2a", 0, 0, 0], ["Fe", "8f", 0.25, 0.25, 0.25], ["Fe", "8j", 0.2773, 0.5, 0], ["Al", "8i", 0.3471, 0, 0]], "relaxed_in": "r²SCAN", "before_relaxation": {"source": "a calculated one from the Materials Project", "space_group": "I4/mmm", "cell": {"a": 8.492, "c": 4.94}, "sites": [["Y", "2a", 0, 0, 0], ["Fe", "8f", 0.25, 0.25, 0.25], ["Fe", "8j", 0.2672, 0.5, 0], ["Al", "8i", 0.3451, 0, 0]]}}, "values": {"formation_energy_eV_per_atom": -0.176, "energy_above_hull_meV_per_atom": 80, "cohesive_energy_eV_per_atom": 4.47, "band_gap_eV": 0.0, "states_at_fermi_level_per_eV_per_atom": 0.6, "unenhanced_sommerfeld_coefficient_mJ_per_K2_per_mol_of_atoms": 1.41, "density_g_per_cm3": 5.87, "volume_Å3_per_atom": 14.01, "magnetic_order": "ferromagnetic", "kind_of_order_is_decided_in_this_method": true, "net_moment_μB_per_formula_unit": 18.94, "dimensions_of_bonding": 3, "is_polar": false, "nearest_neighbours_Å": {"Fe–Fe": 2.49, "Fe–Al": 2.61, "Y–Al": 2.97}, "neighbours": {"Y": "4 Al at 2.97 Å and 16 Fe (8 at 3.13 and 8 at 3.27 Å)", "Fe1": "6 Fe at 2.49 Å, 4 Al at 2.61 Å and 2 Y at 3.27 Å [icosahedron]", "Fe2": "6 Fe (4 at 2.49 and 2 at 2.70 Å), 4 Al (2 at 2.70 and 2 at 2.71 Å) and 2 Y at 3.13 Å [distorted icosahedron]", "Al": "8 Fe (4 at 2.61, 2 at 2.70 and 2 at 2.71 Å), 5 Al (1 at 2.62 and 4 at 3.10 Å) and 1 Y at 2.97 Å"}, "lowest_mixture_of_other_formulas": [{"formula": "Fe5Al", "space_group": "C2/m", "share_of_atoms": 0.462, "formation_energy_eV_per_atom": -0.138, "structure_is_by_analogy": true}, {"formula": "Fe3Al", "space_group": "R-3m", "share_of_atoms": 0.308, "formation_energy_eV_per_atom": -0.188, "structure_is_from": "our own calculations"}, {"formula": "YAl2", "space_group": "Fd-3m", "share_of_atoms": 0.231, "formation_energy_eV_per_atom": -0.581, "structure_is_from": "the Materials Project"}], "energy_above_that_mixture_meV_per_atom": 80}, "run_times": {"relaxation_and_ground_state": ["The learned potential PET-OMat, first guess at the structure, which DFT may not use (13 atoms): 12 s on 4 vCPUs (AMD EPYC).", "r²SCAN single point, 15 runs: from 5 s (13 atoms, 256 k-points, light settings) to 1.8 min (26 atoms, 128 k-points, spin-polarised, light settings) on 4 vCPUs, summing to 12 min.", "r²SCAN single point, 2 runs (spin-polarised): 4 s (13 atoms, 256 k-points, light settings) and 6 s (52 atoms, 120 k-points) on one H100 GPU.", "r²SCAN single point (52 atoms, 4×4×4 k-mesh, spin-polarised, light settings): 42 s on 16 vCPUs (AMD EPYC).", "r²SCAN relaxation, 3 runs (spin-polarised): from 46 s (13 atoms, 256 k-points, 6 steps) to 2.5 min (26 atoms, 108 k-points, 6 steps) on 4 vCPUs, summing to 4.1 min.", "r²SCAN relaxation (52 atoms, 63 k-points, spin-polarised, 6 steps): 7 s on one H100 GPU.", "r²SCAN relaxation, with its SCF unconverged (13 atoms, 256 k-points, spin-polarised, 1 step): 7.5 min on 4 vCPUs (AMD EPYC).", "r²SCAN relaxation (13 atoms, 256 k-points, spin-polarised, 6 steps): 8.4 min on 16 vCPUs (AMD EPYC).", "r²SCAN single point with band energies (13 atoms, 500 k-points, bands at 140 k-points, spin-polarised): 42 s on 4 vCPUs (Intel Xeon 6975P-C).", "Together these used 4.1 vCPU-hours and 16 s of an H100."]}}